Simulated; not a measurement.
{"formula": "PaPu4S5", "space_group": "P-1", "property": "relaxed structure and formation energy", "method": {"name": "r²SCAN", "program": "dft", "known_error": "On compounds of Pa to Cm in our tests, with or without rVV10, it missed over 50 measured formation enthalpies by 0.07 to 0.08 eV per atom and 147 volumes by 2.2% on average."}, "notes": ["A learned potential took the relaxation's first steps, and DFT finished it. No distortion of lower symmetry was looked for, except any that an order of spins or orbitals brings, so the crystal may be unstable against one.", "The values with spin–orbit coupling rest on a further run, with no atom moved and the spins started along c. All the others leave it out. With Pa to Cm we haven't tested the coupling's effect on the formation energy against measurement, and it can differ much between functionals and between programs.", "The hull is built from a list of measured and predicted phases of these elements, in the same method. Most of those were relaxed by a learned potential and then loosely by DFT, which in a few left the potential's cell as it was.", "In our tests the cohesive energies of Th to Cm missed by up to 1 eV per atom.", "The density takes Pu's mass number as 244.", "A label such as Pu1 counts that element's sites, in the structure's order.", "Our list of phases has no other structure of this formula, so none was compared.", "Few compounds of Pa have been made, so a missing competing phase is likelier than usual.", "A partly filled 5f shell has several states in r²SCAN, and a calculation can end in one that is up to 0.1 eV per atom above the lowest, with another gap and another ranking of the magnetic orders. In our tests, r²SCAN's volumes for metals with moments on uranium, plutonium or americium ran from 6% too small to 15% too large. An order of the 5f electrons can distort a crystal far more here than it really does: in our tests it strained a cubic one by 3.5%.", "The moments on protactinium and plutonium are the spins alone, without the orbital moment, which opposes the spin and is usually as large or larger. The real moments on protactinium and plutonium, and their order, may be quite different, and in many such metals they vanish. With five 5f electrons plutonium's real moment is about 1 μB at most, and with six it is zero, so a larger spin here doesn't mean a larger real moment.", "Protactinium and plutonium have no stable isotopes, so this crystal is radioactive.", "r²SCAN can choose the wrong magnetic order, or give one to a crystal that really has none."], "caution": "Some of these results are doubtful; see the notes after them.", "values": {"formation_energy_eV_per_atom": -2.097, "energy_above_hull_meV_per_atom": 0, "cohesive_energy_eV_per_atom": 5.51, "band_gap_eV": 0.08, "gap_is_direct": false, "least_direct_gap_eV": 0.16, "density_g_per_cm3": 10.37, "volume_Å3_per_atom": 21.91, "magnetic_order": "antiferromagnetic", "kind_of_order_is_decided_in_this_method": true, "net_moment_μB_per_formula_unit": 0.0, "formation_energy_with_spin_orbit_eV_per_atom": -2.064, "band_gap_with_spin_orbit_eV": 0.0, "dimensions_of_bonding": 3, "is_polar": false, "nearest_neighbours_Å": {"Pa–S": 2.78, "Pu–S": 2.8}, "neighbours": {"Pa": "6 S (4 at 2.78 and 2 at 2.80 Å) [PaS₆ octahedron]", "Pu1": "6 S (3 at 2.80 and 3 at 2.81 Å) [PuS₆ octahedron, angles 87 to 93°]", "Pu2": "6 S (2 at 2.80 and 4 at 2.81 Å) [PuS₆ octahedron, angles 86 to 93°]", "S1": "4 Pu at 2.80 Å and 2 Pa at 2.80 Å", "S2": "1 Pa at 2.78 Å and 5 Pu (1 at 2.80 and 4 at 2.81 Å)", "S3": "1 Pa at 2.78 Å and 5 Pu (2 at 2.80 and 3 at 2.81 Å)"}, "shortest_distances_of_other_pairs_Å": {"Pu–Pu": 3.85, "Pa–Pu": 3.86}, "lowest_mixture_of_other_formulas": [{"formula": "PuS", "space_group": "R-3m", "share_of_atoms": 0.8, "formation_energy_eV_per_atom": -2.183, "structure_is_from": "the Materials Project"}, {"formula": "PaS", "space_group": "Fm-3m", "share_of_atoms": 0.2, "formation_energy_eV_per_atom": -1.733, "structure_is_by_analogy": true}], "energy_above_that_mixture_meV_per_atom": -5}, "structure": {"cell": {"a": 5.603, "b": 6.69, "c": 6.804, "alpha": 80.58, "beta": 69.5, "gamma": 66.55}, "sites": [["Pa", "1a", 0, 0, 0], ["Pu", "2i", 0.2008, 0.3989, 0.201], ["Pu", "2i", 0.4022, 0.7985, 0.3988], ["S", "1d", 0.5, 0, 0], ["S", "2i", 0.0996, 0.1983, 0.6023], ["S", "2i", 0.2973, 0.6027, 0.8016]], "relaxed_in": "r²SCAN", "before_relaxation": {"source": "a calculated one from the Alexandria database", "space_group": "I4/m", "cell": {"a": 8.809, "c": 5.566}, "sites": [["Pa", "2a", 0, 0, 0], ["Pu", "8h", 0.2005, 0.4008, 0], ["S", "2b", 0, 0, 0.5], ["S", "8h", 0.1, 0.7002, 0]]}}, "notes_on_the_results": {"notes": ["The crystal's relaxation began in space group I4/m with 10 atoms in the primitive cell, and didn't keep that symmetry.", "Through its 6 S, Pa shares edges with 12 Pu, and corners with 2 Pa (Pa–S–Pa 180°) and 4 Pu. Through its 6 S, each Pu shares edges with 3 Pa and 9 Pu, and corners with 1 Pa and 5 Pu (Pu–S–Pu 179 to 180°).", "The formation energy is relative to tetragonal Pa, distorted δ-Pu (not its usual form, antiferromagnetic in r²SCAN, unlike the real metal) and orthorhombic S₈.", "Its gap is called direct or indirect in the zone of the magnetic cell, which is twice as large as the crystal's primitive cell and folds its bands. r²SCAN puts the filled 5f levels of protactinium and plutonium too high and the empty ones too low, so the real gap may be much wider than r²SCAN's.", "With spin–orbit coupling any gap is at most 0.05 eV."]}, "run_times": {"relaxation_and_ground_state": ["The learned potential PET-OMat, first guess at the structure, which DFT may not use (10 atoms): 12 s on 4 vCPUs (AMD EPYC).", "r²SCAN single point, 4 runs (10 atoms, spin-polarised): from 63 s (160 k-points, light settings) to 4.0 min (45 k-points) on 4 vCPUs (Intel Xeon), summing to 7.6 min.", "r²SCAN single point, 19 runs (spin-polarised): from 35 s to 14 min (both of those: 20 atoms, 80 k-points, light settings) on 16 vCPUs, summing to 49 min.", "r²SCAN relaxation, 2 runs (spin-polarised, 6 steps): 3.2 min (10 atoms, 180 k-points) and 9.1 min (20 atoms, 120 k-points) on 16 vCPUs (Intel Xeon).", "r²SCAN single point with band energies, 4 runs (20 atoms, spin-polarised): from 3.4 min (72 k-points, bands at 13 k-points) to 33 min (216 k-points, bands at 306 k-points) on 16 vCPUs (Intel Xeon), summing to 49 min.", "r²SCAN+SOC single point with band energies (20 atoms, 72 k-points, bands at 13 k-points): 27 min on 16 vCPUs (Intel Xeon).", "Together these used 37 vCPU-hours."]}}